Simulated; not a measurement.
{"formula": "CsBi2", "space_group": "Fd-3m", "property": "relaxed structure and ground state", "method": {"name": "HSEsol", "program": "dft", "in_general": "The crystal is relaxed with density functional theory in a plane-wave PAW code, using HSEsol, a hybrid of PBEsol with a quarter of exact exchange at short range, with spin. DFT starts from a learned potential's guess (PET-MAD or PET-OMat) where that lies near the starting structure, and from the starting structure too where the guess goes far. A few collinear magnetic orders are tried wherever a moment survives, and the relaxation keeps the starting symmetry unless such an order lowers it. All this is at 0 K, for perfectly ordered crystals, without zero-point energy, spin–orbit coupling, a Hubbard U or long-range dispersion forces. Here r²SCAN relaxes each crystal first and searches its magnetic orders. HSEsol then relaxes it again on a coarser k-mesh, and its energy is corrected to the usual mesh by the change that r²SCAN shows between the two. In HSE06, where we tested it, that leaves an error of about 2 meV per atom in an insulator, and up to 20 in a metal. Where both functionals give a crystal no moments and a gap of over 0.15 eV, and r²SCAN shows that the coarser mesh displaces its structure, that is corrected in the same way.", "caveats": ["HSEsol keeps HSE06's screening length, which HSE06's authors chose partly by its agreement with 13 solids' measured band gaps."]}, "notes": ["HSEsol began from r²SCAN's result, and ran on a coarser k-mesh. Its energy is corrected to the usual mesh by the change that r²SCAN shows between the two, which in a metal leaves it uncertain by 5 to 20 meV per atom."], "values": {"volume_Å3_per_atom": 37.06, "density_g_per_cm3": 8.23, "formation_energy_eV_per_atom": -0.334, "band_gap_eV": 0.0, "magnetic_order": "none"}, "structure": {"origin_choice": 2, "cell": {"a": 9.617}, "sites": [["Cs", "8a", 0.125, 0.125, 0.125], ["Bi", "16d", 0.5, 0.5, 0.5]], "relaxed_in": "HSEsol", "starting_structure": "a calculated one from the Materials Project", "before_relaxation": {"space_group": "Fd-3m", "origin_choice": 2, "cell": {"a": 9.759}, "sites": [["Cs", "8a", 0.125, 0.125, 0.125], ["Bi", "16d", 0.5, 0.5, 0.5]]}}, "notes_on_the_results": {"notes": ["Relaxed CsBi₂: space group Fd-3m, 6 atoms in the primitive cell, 37.06 Å³ per atom, 8.23 g/cm³", "Neighbours: Cs has 12 Bi at 3.99 Å and 4 Cs at 4.16 Å. Bi has 6 Bi at 3.40 Å and 6 Cs at 3.99 Å.", "Formation energy: −0.334 eV per atom, from bcc Cs (space group Im-3m) and rhombohedral Bi (space group R-3m).", "Magnetism: no moments. No lower state with moments came from a search in r²SCAN.", "r²SCAN had relaxed the crystal to 39.04 Å³ per atom.", "Band gap (HSEsol): none, so it is a metal."]}, "run_times": {"this_calculation": ["r²SCAN single point, 10 runs: from 3 s (6 atoms, 4×4×4 k-mesh) to 20 s (12 atoms, 108 k-points, spin-polarised, light settings) on 4 vCPUs (AMD EPYC), summing to 79 s.", "r²SCAN relaxation, 3 runs (6 atoms): from 7 s (7×7×7 k-mesh, 4 steps) to 10 s (6×6×6 k-mesh, spin-polarised, 3 steps) on 4 vCPUs (AMD EPYC), summing to 26 s.", "HSEsol relaxation (6 atoms, 4×4×4 k-mesh, 4 steps): 61 s on 16 vCPUs (AMD EPYC).", "Together these used 23 vCPU-minutes."]}}